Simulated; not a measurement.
{"material": "amorphous Ba₀.₇Ta₀.₃O₁.₄₅ on 4H-SiC", "family": "amorphous insulators on GaN and silicon carbide", "design": {"channel": "4H-SiC", "host": "Ba", "guest": "Ta", "share": 0.3, "nitrogen": 0}, "what": "one periodic stack of amorphous Ba₀.₇Ta₀.₃O₁.₄₅ and 4H-SiC(0001), with two interfaces", "formula": "Ba24Ta10C120H24O61Si120", "method": "Quenched from the melt with the learned potential PET-MAD, and partly relaxed in r²SCAN with the channel's inner planes held. The barriers use this stack's line-up, HSE06 edges for the channel, and dielectric-dependent PBE0 edges for the vibrating glass. The channel is two mirrored halves, whose backs are capped with hydrogen and face each other across a gap.", "check_against_measurements": {"summary": "Barriers for holes were compared with 18 photoemission values from three groups, mostly of simple oxides on GaN. A change of insulator within one group's values was 0.63 eV off, against 1.03 eV for predicting no change, but among the metal oxides alone it was hardly better than predicting no change. Barriers for electrons failed the same check (1.6 eV off, no better than no change), and oxynitrides, the interface's own dipole and the other properties are unchecked.", "properties": {"barrier for holes": {"bar": "missed, with an error in a change of 0.63 eV, where 0.5 was allowed and predicting no change gives 1.03", "least_change_taken_as_resolved": "0.65 eV"}}, "failed": {"barrier for electrons": "an error in a change of 1.63 eV, against a bar of 0.50 and 1.60 for predicting no change"}}, "known_limit": "Against 12 measured cases on GaN and SiC, ten of this method's conduction edges were within about 0.8 eV, as often high as low. MgO's was about 3 eV too low, and that of an oxide of Al and Ti 1.5 eV too high. So a change in the barrier for electrons between insulators was no better than predicting none.", "caveats": ["By our own rule, a cell is partly crystallised if its cations' strongest Bragg peak is over half a perfect crystal's. Glassy ones have 0.15 to 0.4 of it, and some lie between.", "The hybrid's gaps of these glasses can miss those of real films by about 2 eV either way. Silica's is 9.9 eV against a measured 8.9 (Afanas'ev and Stesmans, 2000), and MgO's barriers on GaN are 2.3 eV for holes and 0.1 for electrons, against a measured 1.2 and 2.8 (Supardan and colleagues, 2019)."], "quench_ps": 13.8, "partly_crystallised": false, "strongest_bragg_peak_of_the_cations": 0.313, "barriers_ev": {"electrons": -0.466, "holes": 2.442}, "r2scan_gap_at_one_k_point_ev": 1.491, "largest_force_left_ev_angstrom": 0.207, "structure_from_learned_potential": {"lattice_angstrom": [[9.228, 5.328, 0.0], [-9.228, 5.328, 0.0], [0.0, 0.0, 49.765]], "sites_fractional": [["Si", 0.9963, 0.4984, 0.5503], ["Si", 0.1621, 0.8253, 0.5509], ["Si", 0.0005, 0.9994, 0.5524], ["Si", 0.1673, 0.3334, 0.5387], ["Si", 0.3238, 0.6575, 0.5504], ["Si", 0.3361, 0.1773, 0.5512], ["Si", 0.5001, 0.5009, 0.5503], ["Si", 0.664, 0.8315, 0.5522], ["Si", 0.4963, 0.9975, 0.5544], ["Si", 0.6605, 0.3368, 0.5529], ["Si", 0.837, 0.6656, 0.553], ["Si", 0.8309, 0.1612, 0.5521], ["C", 0.1622, 0.6621, 0.5369], ["C", 0.3307, 0.0015, 0.5403], ["C", 0.1653, 0.1647, 0.5372], ["C", 0.3355, 0.4998, 0.5359], ["C", 0.4947, 0.8301, 0.5394], ["C", 0.4999, 0.336, 0.5372], ["C", 0.6688, 0.6665, 0.5391], ["C", 0.8328, 0.9978, 0.5386], ["C", 0.6642, 0.167, 0.5404], ["C", 0.8302, 0.4978, 0.5385], ["C", 0.9994, 0.833, 0.5386], ["C", 0.998, 0.3318, 0.5377], ["Si", 0.1658, 0.6667, 0.4998], ["Si", 0.3335, 0.0003, 0.5013], ["Si", 0.1664, 0.1643, 0.499], ["Si", 0.3356, 0.5017, 0.4984], ["Si", 0.4992, 0.8337, 0.5011], ["Si", 0.501, 0.3338, 0.5], ["Si", 0.6681, 0.6669, 0.5009], ["Si", 0.8324, 0.9987, 0.5008], ["Si", 0.6653, 0.1661, 0.5015], ["Si", 0.8323, 0.5, 0.5007], ["Si", 0.999, 0.8327, 0.5008], ["Si", 0.9978, 0.3331, 0.4991], ["C", 0.1667, 0.5, 0.4875], ["C", 0.3333, 0.8333, 0.4875], ["C", 0.1667, 1.0, 0.4875], ["C", 0.3333, 0.3333, 0.4875], ["C", 0.5, 0.6667, 0.4875], ["C", 0.5, 0.1667, 0.4875], ["C", 0.6667, 0.5, 0.4875], ["C", 0.8333, 0.8333, 0.4875], ["C", 0.6667, 1.0, 0.4875], ["C", 0.8333, 0.3333, 0.4875], ["C", 0.0, 0.6667, 0.4875], ["C", 0.0, 0.1667, 0.4875], ["Si", 0.1667, 0.5, 0.4495], ["Si", 0.3333, 0.8333, 0.4495], ["Si", 0.1667, 1.0, 0.4495], ["Si", 0.3333, 0.3333, 0.4495], ["Si", 0.5, 0.6667, 0.4495], ["Si", 0.5, 0.1667, 0.4495], ["Si", 0.6667, 0.5, 0.4495], ["Si", 0.8333, 0.8333, 0.4495], ["Si", 0.6667, 1.0, 0.4495], ["Si", 0.8333, 0.3333, 0.4495], ["Si", 0.0, 0.6667, 0.4495], ["Si", 0.0, 0.1667, 0.4495], ["C", 0.1667, 0.6667, 0.4368], ["C", 0.3333, 0.0, 0.4368], ["C", 0.1667, 0.1667, 0.4368], ["C", 0.3333, 0.5, 0.4368], ["C", 0.5, 0.8333, 0.4368], ["C", 0.5, 0.3333, 0.4368], ["C", 0.6667, 0.6667, 0.4368], ["C", 0.8333, 0.0, 0.4368], ["C", 0.6667, 0.1667, 0.4368], ["C", 0.8333, 0.5, 0.4368], ["C", 0.0, 0.8333, 0.4368], ["C", 0.0, 0.3333, 0.4368], ["Si", 0.1667, 0.6667, 0.3989], ["Si", 0.3333, 0.0, 0.3989], ["Si", 0.1667, 0.1667, 0.3989], ["Si", 0.3333, 0.5, 0.3989], ["Si", 0.5, 0.8333, 0.3989], ["Si", 0.5, 0.3333, 0.3989], ["Si", 0.6667, 0.6667, 0.3989], ["Si", 0.8333, 0.0, 0.3989], ["Si", 0.6667, 0.1667, 0.3989], ["Si", 0.8333, 0.5, 0.3989], ["Si", 0.0, 0.8333, 0.3989], ["Si", 0.0, 0.3333, 0.3989], ["C", 1.0, 0.5, 0.3864], ["C", 0.1667, 0.8333, 0.3864], ["C", 0.0, 0.0, 0.3864], ["C", 0.1667, 0.3333, 0.3864], ["C", 0.3333, 0.6667, 0.3864], ["C", 0.3333, 0.1667, 0.3864], ["C", 0.5, 0.5, 0.3864], ["C", 0.6667, 0.8333, 0.3864], ["C", 0.5, 1.0, 0.3864], ["C", 0.6667, 0.3333, 0.3864], ["C", 0.8333, 0.6667, 0.3864], ["C", 0.8333, 0.1667, 0.3864], ["Si", 1.0, 0.5, 0.3483], ["Si", 0.1667, 0.8333, 0.3483], ["Si", 0.0, 0.0, 0.3483], ["Si", 0.1667, 0.3333, 0.3483], ["Si", 0.3333, 0.6667, 0.3483], ["Si", 0.3333, 0.1667, 0.3483], ["Si", 0.5, 0.5, 0.3483], ["Si", 0.6667, 0.8333, 0.3483], ["Si", 0.5, 1.0, 0.3483], ["Si", 0.6667, 0.3333, 0.3483], ["Si", 0.8333, 0.6667, 0.3483], ["Si", 0.8333, 0.1667, 0.3483], ["C", 0.1667, 0.6667, 0.3356], ["C", 0.3333, 0.0, 0.3356], ["C", 0.1667, 0.1667, 0.3356], ["C", 0.3333, 0.5, 0.3356], ["C", 0.5, 0.8333, 0.3356], ["C", 0.5, 0.3333, 0.3356], ["C", 0.6667, 0.6667, 0.3356], ["C", 0.8333, 0.0, 0.3356], ["C", 0.6667, 0.1667, 0.3356], ["C", 0.8333, 0.5, 0.3356], ["C", 0.0, 0.8333, 0.3356], ["C", 0.0, 0.3333, 0.3356], ["H", 0.1667, 0.6667, 0.3141], ["H", 0.3333, 0.0, 0.3141], ["H", 0.1667, 0.1667, 0.3141], ["H", 0.3333, 0.5, 0.3141], ["H", 0.5, 0.8333, 0.3141], ["H", 0.5, 0.3333, 0.3141], ["H", 0.6667, 0.6667, 0.3141], ["H", 0.8333, 0.0, 0.3141], ["H", 0.6667, 0.1667, 0.3141], ["H", 0.8333, 0.5, 0.3141], ["H", 0.0, 0.8333, 0.3141], ["H", 0.0, 0.3333, 0.3141], ["Si", 0.0016, 0.5006, 0.0103], ["Si", 0.1669, 0.8369, 0.9991], ["Si", 0.998, 0.9997, 0.9987], ["Si", 0.1676, 0.3461, 0.9998], ["Si", 0.3383, 0.6701, 0.0002], ["Si", 0.3336, 0.1728, 0.9959], ["Si", 0.5004, 0.5072, 0.9993], ["Si", 0.6678, 0.8358, 0.9988], ["Si", 0.5067, 0.0075, 0.998], ["Si", 0.671, 0.3347, 0.9981], ["Si", 0.8334, 0.6738, 0.0001], ["Si", 0.8331, 0.1681, 0.9998], ["C", 0.1696, 0.6694, 0.0128], ["C", 0.3359, 0.005, 0.0107], ["C", 0.166, 0.1717, 0.0105], ["C", 0.3356, 0.5048, 0.0136], ["C", 0.5028, 0.8387, 0.0121], ["C", 0.503, 0.3376, 0.0105], ["C", 0.6676, 0.6706, 0.013], ["C", 0.8334, 0.0017, 0.0121], ["C", 0.6691, 0.1708, 0.0127], ["C", 0.8346, 0.5046, 0.0124], ["C", 0.0014, 0.8365, 0.0128], ["C", 0.9973, 0.3319, 0.0146], ["Si", 0.1687, 0.6685, 0.0515], ["Si", 0.3341, 0.002, 0.0493], ["Si", 0.1671, 0.1674, 0.0493], ["Si", 0.3345, 0.5007, 0.0507], ["Si", 0.5013, 0.8347, 0.05], ["Si", 0.4998, 0.3331, 0.0493], ["Si", 0.6666, 0.6678, 0.0505], ["Si", 0.8329, 0.9997, 0.0501], ["Si", 0.6661, 0.1667, 0.0502], ["Si", 0.8316, 0.5004, 0.0513], ["Si", 0.0004, 0.8349, 0.0504], ["Si", 0.9993, 0.3314, 0.052], ["C", 0.1667, 0.5, 0.0631], ["C", 0.3333, 0.8333, 0.0631], ["C", 0.1667, 1.0, 0.0631], ["C", 0.3333, 0.3333, 0.0631], ["C", 0.5, 0.6667, 0.0631], ["C", 0.5, 0.1667, 0.0631], ["C", 0.6667, 0.5, 0.0631], ["C", 0.8333, 0.8333, 0.0631], ["C", 0.6667, 1.0, 0.0631], ["C", 0.8333, 0.3333, 0.0631], ["C", 0.0, 0.6667, 0.0631], ["C", 0.0, 0.1667, 0.0631], ["Si", 0.1667, 0.5, 0.1012], ["Si", 0.3333, 0.8333, 0.1012], ["Si", 0.1667, 1.0, 0.1012], ["Si", 0.3333, 0.3333, 0.1012], ["Si", 0.5, 0.6667, 0.1012], ["Si", 0.5, 0.1667, 0.1012], ["Si", 0.6667, 0.5, 0.1012], ["Si", 0.8333, 0.8333, 0.1012], ["Si", 0.6667, 1.0, 0.1012], ["Si", 0.8333, 0.3333, 0.1012], ["Si", 0.0, 0.6667, 0.1012], ["Si", 0.0, 0.1667, 0.1012], ["C", 0.1667, 0.6667, 0.1139], ["C", 0.3333, 0.0, 0.1139], ["C", 0.1667, 0.1667, 0.1139], ["C", 0.3333, 0.5, 0.1139], ["C", 0.5, 0.8333, 0.1139], ["C", 0.5, 0.3333, 0.1139], ["C", 0.6667, 0.6667, 0.1139], ["C", 0.8333, 0.0, 0.1139], ["C", 0.6667, 0.1667, 0.1139], ["C", 0.8333, 0.5, 0.1139], ["C", 0.0, 0.8333, 0.1139], ["C", 0.0, 0.3333, 0.1139], ["Si", 0.1667, 0.6667, 0.1518], ["Si", 0.3333, 0.0, 0.1518], ["Si", 0.1667, 0.1667, 0.1518], ["Si", 0.3333, 0.5, 0.1518], ["Si", 0.5, 0.8333, 0.1518], ["Si", 0.5, 0.3333, 0.1518], ["Si", 0.6667, 0.6667, 0.1518], ["Si", 0.8333, 0.0, 0.1518], ["Si", 0.6667, 0.1667, 0.1518], ["Si", 0.8333, 0.5, 0.1518], ["Si", 0.0, 0.8333, 0.1518], ["Si", 0.0, 0.3333, 0.1518], ["C", 1.0, 0.5, 0.1643], ["C", 0.1667, 0.8333, 0.1643], ["C", 0.0, 0.0, 0.1643], ["C", 0.1667, 0.3333, 0.1643], ["C", 0.3333, 0.6667, 0.1643], ["C", 0.3333, 0.1667, 0.1643], ["C", 0.5, 0.5, 0.1643], ["C", 0.6667, 0.8333, 0.1643], ["C", 0.5, 1.0, 0.1643], ["C", 0.6667, 0.3333, 0.1643], ["C", 0.8333, 0.6667, 0.1643], ["C", 0.8333, 0.1667, 0.1643], ["Si", 1.0, 0.5, 0.2024], ["Si", 0.1667, 0.8333, 0.2024], ["Si", 0.0, 0.0, 0.2024], ["Si", 0.1667, 0.3333, 0.2024], ["Si", 0.3333, 0.6667, 0.2024], ["Si", 0.3333, 0.1667, 0.2024], ["Si", 0.5, 0.5, 0.2024], ["Si", 0.6667, 0.8333, 0.2024], ["Si", 0.5, 1.0, 0.2024], ["Si", 0.6667, 0.3333, 0.2024], ["Si", 0.8333, 0.6667, 0.2024], ["Si", 0.8333, 0.1667, 0.2024], ["C", 0.1667, 0.6667, 0.2151], ["C", 0.3333, 0.0, 0.2151], ["C", 0.1667, 0.1667, 0.2151], ["C", 0.3333, 0.5, 0.2151], ["C", 0.5, 0.8333, 0.2151], ["C", 0.5, 0.3333, 0.2151], ["C", 0.6667, 0.6667, 0.2151], ["C", 0.8333, 0.0, 0.2151], ["C", 0.6667, 0.1667, 0.2151], ["C", 0.8333, 0.5, 0.2151], ["C", 0.0, 0.8333, 0.2151], ["C", 0.0, 0.3333, 0.2151], ["H", 0.1667, 0.6667, 0.2366], ["H", 0.3333, 0.0, 0.2366], ["H", 0.1667, 0.1667, 0.2366], ["H", 0.3333, 0.5, 0.2366], ["H", 0.5, 0.8333, 0.2366], ["H", 0.5, 0.3333, 0.2366], ["H", 0.6667, 0.6667, 0.2366], ["H", 0.8333, 0.0, 0.2366], ["H", 0.6667, 0.1667, 0.2366], ["H", 0.8333, 0.5, 0.2366], ["H", 0.0, 0.8333, 0.2366], ["H", 0.0, 0.3333, 0.2366], ["Ba", 0.6352, 0.555, 0.8117], ["Ta", 0.0092, 0.6292, 0.6116], ["O", 0.4294, 0.7057, 0.6723], ["O", 0.4852, 0.4999, 0.5827], ["O", 0.2929, 0.6085, 0.5811], ["Ta", 0.897, 0.1225, 0.6797], ["Ba", 0.2403, 0.8733, 0.7614], ["Ta", 0.554, 0.7649, 0.7618], ["O", 0.9758, 0.4923, 0.7521], ["O", 0.1588, 0.8172, 0.9673], ["Ba", 0.9882, 0.5622, 0.947], ["O", 0.8312, 0.9287, 0.6734], ["O", 0.494, 0.5276, 0.9673], ["O", 0.3938, 0.3856, 0.6987], ["Ta", 0.0261, 0.6474, 0.8336], ["O", 0.9872, 0.4848, 0.5831], ["O", 0.1728, 0.0597, 0.7574], ["Ba", 0.2703, 0.0066, 0.6117], ["O", 0.6626, 0.8306, 0.5843], ["O", 0.5028, 0.2398, 0.6355], ["O", 0.6587, 0.7057, 0.9222], ["Ba", 0.1198, 0.2254, 0.9334], ["O", 0.8614, 0.337, 0.9193], ["Ba", 0.1172, 0.3241, 0.6001], ["O", 0.8299, 0.6728, 0.9675], ["O", 0.8535, 0.1723, 0.5839], ["O", 0.1286, 0.7121, 0.8655], ["O", 0.6027, 0.5567, 0.6331], ["O", 0.866, 0.5033, 0.6346], ["Ba", 0.8378, 0.8433, 0.6187], ["O", 0.6999, 0.3442, 0.9659], ["Ba", 0.2587, 0.3101, 0.7426], ["O", 0.9791, 0.9776, 0.966], ["Ba", 0.0274, 0.8981, 0.8775], ["O", 0.0445, 0.7952, 0.6344], ["O", 0.1312, 0.3525, 0.8743], ["O", 0.9555, 0.2303, 0.6484], ["Ta", 0.4781, 0.68, 0.9401], ["O", 0.4886, 0.9936, 0.5871], ["Ba", 0.1203, 0.4482, 0.7934], ["O", 0.9793, 0.2085, 0.7714], ["O", 0.754, 0.14, 0.6983], ["Ta", 0.8472, 0.8256, 0.9383], ["O", 0.6504, 0.7784, 0.7302], ["Ba", 0.0565, 0.6677, 0.6764], ["O", 0.8975, 0.72, 0.8323], ["Ba", 0.8441, 0.2288, 0.8766], ["O", 0.6673, 0.8262, 0.9657], ["O", 0.9334, 0.4475, 0.831], ["O", 0.1522, 0.7922, 0.583], ["O", 0.8401, 0.1764, 0.9674], ["Ba", 0.7763, 0.2014, 0.7511], ["Ba", 0.3254, 0.9684, 0.931], ["Ba", 0.7291, 0.2348, 0.6196], ["O", 0.33, 0.1787, 0.9634], ["O", 0.3469, 0.6811, 0.9677], ["O", 0.94, 0.7505, 0.7656], ["O", 0.266, 0.1754, 0.8873], ["Ta", 0.8541, 0.5702, 0.7498], ["Ba", 0.2387, 0.4541, 0.6676], ["O", 0.6384, 0.3516, 0.5853], ["O", 0.0259, 0.0173, 0.5844], ["O", 0.9261, 0.977, 0.9134], ["O", 0.1581, 0.7096, 0.8056], ["Ba", 0.6208, 0.617, 0.6853], ["O", 0.5598, 0.1837, 0.9183], ["Ba", 0.3292, 0.1687, 0.6757], ["Ba", 0.9736, 0.9897, 0.7942], ["O", 0.2273, 0.8986, 0.7032], ["Ba", 0.5531, 0.4058, 0.9295], ["O", 0.3156, 0.3347, 0.6313], ["O", 0.3903, 0.5823, 0.7675], ["O", 0.3697, 0.5141, 0.9188], ["O", 0.3379, 0.2141, 0.583], ["Ba", 0.33, 0.6348, 0.878], ["Ba", 0.4875, 0.906, 0.6999], ["O", 0.1105, 0.1295, 0.8366], ["O", 0.1555, 0.6105, 0.6308], ["Ba", 0.9846, 0.9142, 0.7208], ["Ta", 0.7042, 0.1691, 0.9378], ["O", 0.6829, 0.443, 0.7672], ["O", 0.5334, 0.0276, 0.9654], ["O", 0.9411, 0.7419, 0.9195], ["O", 0.0637, 0.1856, 0.7005], ["O", 0.7175, 0.0508, 0.9135], ["O", 0.5086, 0.9126, 0.7564], ["Ta", 0.2369, 0.274, 0.8597], ["Ta", 0.4978, 0.3891, 0.6135], ["O", 0.8598, 0.6642, 0.5855], ["O", 0.844, 0.6149, 0.7136], ["O", 0.6776, 0.7974, 0.7905], ["O", 0.4292, 0.7886, 0.9175], ["O", 0.3986, 0.4296, 0.8429], ["Ba", 0.4483, 0.7519, 0.6161], ["O", 0.1508, 0.3828, 0.9695]]}, "structure_after_r2scan": {"lattice_angstrom": [[9.228, 5.328, 0.0], [-9.228, 5.328, 0.0], [0.0, 0.0, 49.765]], "sites_fractional": [["Si", 0.9969, 0.4961, 0.5498], ["Si", 0.1623, 0.8231, 0.5506], ["Si", 0.0009, 0.9975, 0.5522], ["Si", 0.1678, 0.3325, 0.5393], ["Si", 0.3246, 0.6566, 0.5502], ["Si", 0.336, 0.1761, 0.5511], ["Si", 0.5002, 0.4995, 0.5502], ["Si", 0.6652, 0.8303, 0.5522], ["Si", 0.4979, 0.996, 0.5543], ["Si", 0.6609, 0.3348, 0.5525], ["Si", 0.8376, 0.6636, 0.5527], ["Si", 0.8327, 0.1599, 0.5517], ["C", 0.1629, 0.6608, 0.5368], ["C", 0.3312, 0.0001, 0.5407], ["C", 0.1654, 0.164, 0.5373], ["C", 0.3357, 0.4987, 0.536], ["C", 0.4958, 0.8291, 0.5395], ["C", 0.5002, 0.3346, 0.5373], ["C", 0.6692, 0.6652, 0.5393], ["C", 0.8329, 0.996, 0.5386], ["C", 0.6652, 0.1658, 0.5406], ["C", 0.8304, 0.496, 0.5385], ["C", 0.9998, 0.8313, 0.5386], ["C", 0.9982, 0.3302, 0.5373], ["Si", 0.1659, 0.6663, 0.4997], ["Si", 0.3335, 0.0001, 0.5014], ["Si", 0.1662, 0.1645, 0.4989], ["Si", 0.3354, 0.5012, 0.4984], ["Si", 0.4992, 0.8334, 0.5011], ["Si", 0.501, 0.3336, 0.5], ["Si", 0.6681, 0.6665, 0.5009], ["Si", 0.8325, 0.9982, 0.5008], ["Si", 0.6656, 0.1658, 0.5015], ["Si", 0.8323, 0.4997, 0.5006], ["Si", 0.9989, 0.8324, 0.5007], ["Si", 0.9981, 0.3328, 0.4989], ["C", 0.1667, 0.5, 0.4875], ["C", 0.3333, 0.8333, 0.4875], ["C", 0.1667, 1.0, 0.4875], ["C", 0.3333, 0.3333, 0.4875], ["C", 0.5, 0.6667, 0.4875], ["C", 0.5, 0.1667, 0.4875], ["C", 0.6667, 0.5, 0.4875], ["C", 0.8333, 0.8333, 0.4875], ["C", 0.6667, 1.0, 0.4875], ["C", 0.8333, 0.3333, 0.4875], ["C", 0.0, 0.6667, 0.4875], ["C", 0.0, 0.1667, 0.4875], ["Si", 0.1667, 0.5, 0.4495], ["Si", 0.3333, 0.8333, 0.4495], ["Si", 0.1667, 1.0, 0.4495], ["Si", 0.3333, 0.3333, 0.4495], ["Si", 0.5, 0.6667, 0.4495], ["Si", 0.5, 0.1667, 0.4495], ["Si", 0.6667, 0.5, 0.4495], ["Si", 0.8333, 0.8333, 0.4495], ["Si", 0.6667, 1.0, 0.4495], ["Si", 0.8333, 0.3333, 0.4495], ["Si", 0.0, 0.6667, 0.4495], ["Si", 0.0, 0.1667, 0.4495], ["C", 0.1667, 0.6667, 0.4368], ["C", 0.3333, 0.0, 0.4368], ["C", 0.1667, 0.1667, 0.4368], ["C", 0.3333, 0.5, 0.4368], ["C", 0.5, 0.8333, 0.4368], ["C", 0.5, 0.3333, 0.4368], ["C", 0.6667, 0.6667, 0.4368], ["C", 0.8333, 0.0, 0.4368], ["C", 0.6667, 0.1667, 0.4368], ["C", 0.8333, 0.5, 0.4368], ["C", 0.0, 0.8333, 0.4368], ["C", 0.0, 0.3333, 0.4368], ["Si", 0.1667, 0.6667, 0.3989], ["Si", 0.3333, 0.0, 0.3989], ["Si", 0.1667, 0.1667, 0.3989], ["Si", 0.3333, 0.5, 0.3989], ["Si", 0.5, 0.8333, 0.3989], ["Si", 0.5, 0.3333, 0.3989], ["Si", 0.6667, 0.6667, 0.3989], ["Si", 0.8333, 0.0, 0.3989], ["Si", 0.6667, 0.1667, 0.3989], ["Si", 0.8333, 0.5, 0.3989], ["Si", 0.0, 0.8333, 0.3989], ["Si", 0.0, 0.3333, 0.3989], ["C", 1.0, 0.5, 0.3864], ["C", 0.1667, 0.8333, 0.3864], ["C", 0.0, 0.0, 0.3864], ["C", 0.1667, 0.3333, 0.3864], ["C", 0.3333, 0.6667, 0.3864], ["C", 0.3333, 0.1667, 0.3864], ["C", 0.5, 0.5, 0.3864], ["C", 0.6667, 0.8333, 0.3864], ["C", 0.5, 1.0, 0.3864], ["C", 0.6667, 0.3333, 0.3864], ["C", 0.8333, 0.6667, 0.3864], ["C", 0.8333, 0.1667, 0.3864], ["Si", 1.0, 0.5, 0.3483], ["Si", 0.1667, 0.8333, 0.3483], ["Si", 0.0, 0.0, 0.3483], ["Si", 0.1667, 0.3333, 0.3483], ["Si", 0.3333, 0.6667, 0.3483], ["Si", 0.3333, 0.1667, 0.3483], ["Si", 0.5, 0.5, 0.3483], ["Si", 0.6667, 0.8333, 0.3483], ["Si", 0.5, 1.0, 0.3483], ["Si", 0.6667, 0.3333, 0.3483], ["Si", 0.8333, 0.6667, 0.3483], ["Si", 0.8333, 0.1667, 0.3483], ["C", 0.1667, 0.6667, 0.3356], ["C", 0.3333, 0.0, 0.3356], ["C", 0.1667, 0.1667, 0.3356], ["C", 0.3333, 0.5, 0.3356], ["C", 0.5, 0.8333, 0.3356], ["C", 0.5, 0.3333, 0.3356], ["C", 0.6667, 0.6667, 0.3356], ["C", 0.8333, 0.0, 0.3356], ["C", 0.6667, 0.1667, 0.3356], ["C", 0.8333, 0.5, 0.3356], ["C", 0.0, 0.8333, 0.3356], ["C", 0.0, 0.3333, 0.3356], ["H", 0.1667, 0.6667, 0.3141], ["H", 0.3333, 0.0, 0.3141], ["H", 0.1667, 0.1667, 0.3141], ["H", 0.3333, 0.5, 0.3141], ["H", 0.5, 0.8333, 0.3141], ["H", 0.5, 0.3333, 0.3141], ["H", 0.6667, 0.6667, 0.3141], ["H", 0.8333, 0.0, 0.3141], ["H", 0.6667, 0.1667, 0.3141], ["H", 0.8333, 0.5, 0.3141], ["H", 0.0, 0.8333, 0.3141], ["H", 0.0, 0.3333, 0.3141], ["Si", 0.0005, 0.4996, 0.0099], ["Si", 0.1658, 0.8347, 0.9991], ["Si", 0.998, 0.9991, 0.9991], ["Si", 0.1658, 0.343, 0.9994], ["Si", 0.3377, 0.6681, 0.0005], ["Si", 0.3338, 0.1694, 0.9968], ["Si", 0.5, 0.5047, 0.9995], ["Si", 0.6672, 0.8339, 0.9992], ["Si", 0.5049, 0.0052, 0.9987], ["Si", 0.6716, 0.3335, 0.9991], ["Si", 0.8327, 0.672, 0.9999], ["Si", 0.8317, 0.1665, 0.0002], ["C", 0.1692, 0.6681, 0.0128], ["C", 0.3346, 0.0021, 0.0111], ["C", 0.166, 0.1704, 0.0105], ["C", 0.3343, 0.502, 0.0133], ["C", 0.5022, 0.8369, 0.0121], ["C", 0.5028, 0.336, 0.0106], ["C", 0.6669, 0.6687, 0.0129], ["C", 0.8331, 0.0004, 0.0122], ["C", 0.6679, 0.1687, 0.0131], ["C", 0.8342, 0.5041, 0.0127], ["C", 0.0008, 0.8353, 0.0126], ["C", 0.997, 0.3315, 0.0142], ["Si", 0.1682, 0.6679, 0.0515], ["Si", 0.3336, 0.0011, 0.0495], ["Si", 0.167, 0.1672, 0.0493], ["Si", 0.3341, 0.5001, 0.0506], ["Si", 0.5012, 0.8342, 0.0501], ["Si", 0.4999, 0.3329, 0.0494], ["Si", 0.6667, 0.6676, 0.0504], ["Si", 0.8326, 0.9993, 0.0501], ["Si", 0.6659, 0.1662, 0.0504], ["Si", 0.8321, 0.5005, 0.0515], ["Si", 0.0001, 0.8345, 0.0503], ["Si", 0.9992, 0.3315, 0.0519], ["C", 0.1667, 0.5, 0.0631], ["C", 0.3333, 0.8333, 0.0631], ["C", 0.1667, 1.0, 0.0631], ["C", 0.3333, 0.3333, 0.0631], ["C", 0.5, 0.6667, 0.0631], ["C", 0.5, 0.1667, 0.0631], ["C", 0.6667, 0.5, 0.0631], ["C", 0.8333, 0.8333, 0.0631], ["C", 0.6667, 1.0, 0.0631], ["C", 0.8333, 0.3333, 0.0631], ["C", 0.0, 0.6667, 0.0631], ["C", 0.0, 0.1667, 0.0631], ["Si", 0.1667, 0.5, 0.1012], ["Si", 0.3333, 0.8333, 0.1012], ["Si", 0.1667, 1.0, 0.1012], ["Si", 0.3333, 0.3333, 0.1012], ["Si", 0.5, 0.6667, 0.1012], ["Si", 0.5, 0.1667, 0.1012], ["Si", 0.6667, 0.5, 0.1012], ["Si", 0.8333, 0.8333, 0.1012], ["Si", 0.6667, 1.0, 0.1012], ["Si", 0.8333, 0.3333, 0.1012], ["Si", 0.0, 0.6667, 0.1012], ["Si", 0.0, 0.1667, 0.1012], ["C", 0.1667, 0.6667, 0.1139], ["C", 0.3333, 0.0, 0.1139], ["C", 0.1667, 0.1667, 0.1139], ["C", 0.3333, 0.5, 0.1139], ["C", 0.5, 0.8333, 0.1139], ["C", 0.5, 0.3333, 0.1139], ["C", 0.6667, 0.6667, 0.1139], ["C", 0.8333, 0.0, 0.1139], ["C", 0.6667, 0.1667, 0.1139], ["C", 0.8333, 0.5, 0.1139], ["C", 0.0, 0.8333, 0.1139], ["C", 0.0, 0.3333, 0.1139], ["Si", 0.1667, 0.6667, 0.1518], ["Si", 0.3333, 0.0, 0.1518], ["Si", 0.1667, 0.1667, 0.1518], ["Si", 0.3333, 0.5, 0.1518], ["Si", 0.5, 0.8333, 0.1518], ["Si", 0.5, 0.3333, 0.1518], ["Si", 0.6667, 0.6667, 0.1518], ["Si", 0.8333, 0.0, 0.1518], ["Si", 0.6667, 0.1667, 0.1518], ["Si", 0.8333, 0.5, 0.1518], ["Si", 0.0, 0.8333, 0.1518], ["Si", 0.0, 0.3333, 0.1518], ["C", 1.0, 0.5, 0.1643], ["C", 0.1667, 0.8333, 0.1643], ["C", 0.0, 0.0, 0.1643], ["C", 0.1667, 0.3333, 0.1643], ["C", 0.3333, 0.6667, 0.1643], ["C", 0.3333, 0.1667, 0.1643], ["C", 0.5, 0.5, 0.1643], ["C", 0.6667, 0.8333, 0.1643], ["C", 0.5, 1.0, 0.1643], ["C", 0.6667, 0.3333, 0.1643], ["C", 0.8333, 0.6667, 0.1643], ["C", 0.8333, 0.1667, 0.1643], ["Si", 1.0, 0.5, 0.2024], ["Si", 0.1667, 0.8333, 0.2024], ["Si", 0.0, 0.0, 0.2024], ["Si", 0.1667, 0.3333, 0.2024], ["Si", 0.3333, 0.6667, 0.2024], ["Si", 0.3333, 0.1667, 0.2024], ["Si", 0.5, 0.5, 0.2024], ["Si", 0.6667, 0.8333, 0.2024], ["Si", 0.5, 1.0, 0.2024], ["Si", 0.6667, 0.3333, 0.2024], ["Si", 0.8333, 0.6667, 0.2024], ["Si", 0.8333, 0.1667, 0.2024], ["C", 0.1667, 0.6667, 0.2151], ["C", 0.3333, 0.0, 0.2151], ["C", 0.1667, 0.1667, 0.2151], ["C", 0.3333, 0.5, 0.2151], ["C", 0.5, 0.8333, 0.2151], ["C", 0.5, 0.3333, 0.2151], ["C", 0.6667, 0.6667, 0.2151], ["C", 0.8333, 0.0, 0.2151], ["C", 0.6667, 0.1667, 0.2151], ["C", 0.8333, 0.5, 0.2151], ["C", 0.0, 0.8333, 0.2151], ["C", 0.0, 0.3333, 0.2151], ["H", 0.1667, 0.6667, 0.2366], ["H", 0.3333, 0.0, 0.2366], ["H", 0.1667, 0.1667, 0.2366], ["H", 0.3333, 0.5, 0.2366], ["H", 0.5, 0.8333, 0.2366], ["H", 0.5, 0.3333, 0.2366], ["H", 0.6667, 0.6667, 0.2366], ["H", 0.8333, 0.0, 0.2366], ["H", 0.6667, 0.1667, 0.2366], ["H", 0.8333, 0.5, 0.2366], ["H", 0.0, 0.8333, 0.2366], ["H", 0.0, 0.3333, 0.2366], ["Ba", 0.6211, 0.5153, 0.8115], ["Ta", 0.0127, 0.6243, 0.6105], ["O", 0.4335, 0.6927, 0.6737], ["O", 0.485, 0.4973, 0.5829], ["O", 0.295, 0.6094, 0.5811], ["Ta", 0.9014, 0.0956, 0.6807], ["Ba", 0.2455, 0.8388, 0.7681], ["Ta", 0.5574, 0.7353, 0.7629], ["O", 0.9661, 0.4546, 0.7526], ["O", 0.1567, 0.8124, 0.9673], ["Ba", 0.0114, 0.5556, 0.9465], ["O", 0.8447, 0.9037, 0.6746], ["O", 0.4958, 0.5239, 0.9671], ["O", 0.3961, 0.3697, 0.6988], ["Ta", 0.0133, 0.5948, 0.8365], ["O", 0.9879, 0.4795, 0.5827], ["O", 0.1885, 0.0309, 0.7615], ["Ba", 0.2764, 0.0028, 0.6105], ["O", 0.6653, 0.829, 0.5845], ["O", 0.5077, 0.2345, 0.635], ["O", 0.6653, 0.7183, 0.9215], ["Ba", 0.163, 0.2226, 0.9347], ["O", 0.8558, 0.3261, 0.9194], ["Ba", 0.1203, 0.3171, 0.5997], ["O", 0.8273, 0.6703, 0.9671], ["O", 0.8583, 0.1697, 0.5836], ["O", 0.1091, 0.6643, 0.8686], ["O", 0.6048, 0.5506, 0.6326], ["O", 0.8684, 0.5002, 0.634], ["Ba", 0.8413, 0.8366, 0.6179], ["O", 0.7049, 0.3428, 0.9669], ["Ba", 0.2732, 0.283, 0.7442], ["O", 0.9809, 0.9786, 0.9661], ["Ba", 0.0093, 0.8615, 0.8773], ["O", 0.0521, 0.7913, 0.6339], ["O", 0.1489, 0.3256, 0.8799], ["O", 0.955, 0.2031, 0.6494], ["Ta", 0.4806, 0.6745, 0.9409], ["O", 0.4926, 0.9916, 0.5871], ["Ba", 0.1303, 0.4035, 0.7985], ["O", 0.9951, 0.1779, 0.7711], ["O", 0.7569, 0.109, 0.6997], ["Ta", 0.8519, 0.8307, 0.9389], ["O", 0.6545, 0.7484, 0.7317], ["Ba", 0.0548, 0.6548, 0.6745], ["O", 0.8802, 0.6615, 0.8332], ["Ba", 0.8601, 0.1815, 0.8812], ["O", 0.6665, 0.8229, 0.9658], ["O", 0.9342, 0.3965, 0.8337], ["O", 0.1521, 0.7876, 0.5829], ["O", 0.8349, 0.1726, 0.9678], ["Ba", 0.7901, 0.1732, 0.7521], ["Ba", 0.328, 0.9632, 0.931], ["Ba", 0.7341, 0.2298, 0.6185], ["O", 0.3313, 0.1705, 0.9643], ["O", 0.3452, 0.6738, 0.9678], ["O", 0.9521, 0.7218, 0.7656], ["O", 0.2598, 0.1197, 0.8792], ["Ta", 0.8541, 0.5422, 0.7494], ["Ba", 0.2397, 0.4413, 0.6684], ["O", 0.6385, 0.3478, 0.5853], ["O", 0.0274, 0.0135, 0.5843], ["O", 0.9352, 0.98, 0.9126], ["O", 0.1543, 0.6638, 0.8097], ["Ba", 0.6272, 0.6036, 0.685], ["O", 0.5549, 0.1896, 0.9206], ["Ba", 0.3323, 0.1586, 0.6737], ["Ba", 0.9717, 0.9544, 0.7949], ["O", 0.2308, 0.8886, 0.702], ["Ba", 0.6044, 0.4368, 0.9306], ["O", 0.319, 0.3283, 0.6319], ["O", 0.3936, 0.553, 0.7687], ["O", 0.388, 0.5064, 0.9191], ["O", 0.3383, 0.2128, 0.5831], ["Ba", 0.3277, 0.6096, 0.8791], ["Ba", 0.4823, 0.8864, 0.7023], ["O", 0.0556, 0.1047, 0.8385], ["O", 0.1545, 0.5984, 0.6304], ["Ba", 0.009, 0.896, 0.722], ["Ta", 0.6985, 0.1672, 0.9392], ["O", 0.6772, 0.4248, 0.7662], ["O", 0.5287, 0.0228, 0.9661], ["O", 0.9366, 0.7353, 0.9204], ["O", 0.0681, 0.1642, 0.7017], ["O", 0.6949, 0.0326, 0.9162], ["O", 0.5122, 0.8836, 0.7585], ["Ta", 0.2187, 0.235, 0.8579], ["Ta", 0.501, 0.3839, 0.6127], ["O", 0.8614, 0.6599, 0.5853], ["O", 0.8495, 0.5917, 0.7135], ["O", 0.6798, 0.7688, 0.7918], ["O", 0.4094, 0.7643, 0.9177], ["O", 0.3617, 0.3828, 0.8359], ["Ba", 0.4519, 0.7461, 0.6156], ["O", 0.1475, 0.3711, 0.9685]]}, "definitions": "The barrier for holes is the channel's valence edge less the insulator's, and that for electrons is the insulator's conduction edge less the channel's. By our own rule, the glass's valence edge passes over one filled level for every 20 anions, which in oxides usually puts it 0.2 to 0.7 eV under the highest, and with nitrogen can put it further. Its conduction edge passes over up to as many empty levels that are spread over fewer than ten atoms.", "run_times": ["r²SCAN and HSE06 on the channel's crystal (8 atoms): 8 s on 16 vCPUs (Intel Xeon).", "melt, quench and vibrations of the glass with PET-MAD, 6 runs (98 atoms): 1,213 to 2,174 s each on 4 vCPUs (AMD EPYC, Intel Xeon).", "r²SCAN relaxation of the glass in the DFT code, 6 runs (98 atoms): 298 to 1,382 s each on 16 vCPUs (Intel Xeon).", "levels of the glass in the DFT code, once with HSE06 and twice with dielectric-dependent PBE0, 6 runs (98 atoms): 363 to 659 s each on 16 vCPUs (AMD EPYC, Intel Xeon).", "melt and quench of the insulator on the channel with PET-MAD, 10 runs (263 atoms): 556 to 2,105 s each on 16 vCPUs (AMD EPYC, Intel Xeon).", "r²SCAN relaxation of the stack in the DFT code, 10 runs (359 atoms): 225 to 705 s each on 16 vCPUs (Intel Xeon)."]}